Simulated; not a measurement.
{"formula": "BiTeCl", "space_group": "P6_3mc", "property": "band gap under pressure", "method": {"name": "r²SCAN+rVV10, from cells of slightly less and more volume with the shape and atoms relaxed, at 0 K", "program": "dft", "known_error": "In our tests of r²SCAN on nine mostly stiff crystals without moments, the gap's dE/d ln V was on average 1.0 eV from the measured one and its dE/dP 7 meV per GPa, though a soft crystal's error per GPa can be many times that."}, "notes": ["Its molecules, chains or layers are only weakly bound to one another, so the modulus, and any slope per GPa, is rough.", "The remaining notes are on the crystal's structure and ground state.", "Without spin–orbit coupling, the gap in r²SCAN+rVV10 of a compound of Pb, Bi or Po can be far wider than the real one, as it is in PbTe and Bi₂Te₃.", "With spin–orbit coupling a gap in r²SCAN+rVV10 is usually too narrow, so it needn't be nearer the real one than the gap without."], "caution": "Some of these results are doubtful; see the notes after them.", "values": {"gap_slope_with_pressure_meV_per_GPa": -90.2, "gap_slope_with_log_volume_eV": 1.96, "least_direct_gap_slope_with_log_volume_eV": 2.47, "hydrostatic_bulk_modulus_GPa": 21.7}, "measured": ["Measured: bulk modulus 29 GPa (hexagonal layered low-pressure phase, high-pressure powder XRD)."], "structure": {"cell": {"a": 4.257, "c": 12.628}, "sites": [["Bi", "2b", "1/3", "2/3", 0], ["Te", "2b", "1/3", "2/3", 0.3619], ["Cl", "2a", 0, 0, 0.1324]], "relaxed_in": "r²SCAN+rVV10", "starting_structure": "a calculated one from the Materials Project"}, "ground_state": {"method": "r²SCAN+rVV10", "program": "dft", "energy_above_hull_meV_per_atom": 0, "band_gap_eV": 1.51, "band_gap_with_spin_orbit_eV": 0.6, "magnetic_order": "none"}, "notes_on_the_results": {"notes": ["With 2% less and more volume (steps of 0.02 in ln V), and the shape and atoms relaxed, the pressure changes by +0.48 and −0.39 GPa, which is a bulk modulus of 21.7 GPa. Each 1% of volume changes a by 0.16% and c by 0.68%.", "The r²SCAN+rVV10 gap changes by −40 meV when squeezed and by +38 meV when stretched, so dE/d ln V is 1.96 eV and dE/dP is −90.2 meV per GPa.", "The least direct gap changes by −51 meV when squeezed and by +48 meV when stretched, so its dE/d ln V is 2.47 eV and its dE/dP is −113.7 meV per GPa.", "Spin–orbit coupling more than halves the gap in r²SCAN+rVV10, so these values, which leave it out, may be far off."]}, "run_times": {"this_property": ["r²SCAN+rVV10 relaxation in a fixed cell, 5 runs (6 atoms, 243 k-points): from 12 s (1 step) to 32 s (4 steps) on 4 vCPUs (AMD EPYC), summing to 1.8 min.", "r²SCAN+rVV10 single point with band energies, 3 runs (6 atoms, 54 k-points, bands at 41 k-points): 12 to 18 s each on 4 vCPUs (AMD EPYC), summing to 47 s.", "Together these used 10 vCPU-minutes."]}}